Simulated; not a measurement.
{"series": "Capture at the levels of Ga_Al–O_N in wurtzite AlN", "what_changes": "the charge", "about": "These values are gathered from the members' own records, and the series may have further members that aren't given here. A pair of members is compared in the methods that have both. The methods disagree on it if two put it in opposite orders, each by more than any stated margin, and it's otherwise too close to tell if one is within that margin. Signs are counted likewise. A percentage is null where the mean size is within the margin. Agreement between methods doesn't show that they're right.", "quantities": [{"quantity": "the level above the valence band, in eV", "methods_and_checks": ["DFT, in supercells of 120 to 224 sites, with the screened hybrid HSE06, r²SCAN with 1/ε∞ of exact exchange (DD-r²SCAN), the middle-range hybrid HISS and plain r²SCAN. Each has its own band edges and its own curves, along the line between the two charges' minima. A small v is a vacancy. HSE06's levels passed their lab check, missing 55 measured ones, mostly in Si, Ge and GaN, by 0.13 eV on average (10% of the gap), while HISS's and r²SCAN's failed it. HSE06's differences within a host missed by 0.14 eV, nearly their own mean size, its only three in oxides were about 0.4 eV too shallow, and no gate oxide or silicon nitride was checked."], "members": [{"member": "(+1/0)", "note": "0 is never the stable charge.", "HSE06": 4.7, "DD-r²SCAN": 5.22, "HISS": 5.29, "r²SCAN": 4.1}, {"member": "(0/-1)", "note": "0 is never the stable charge.", "HSE06": 4.4, "DD-r²SCAN": 5.02, "HISS": 5.0, "r²SCAN": 3.87}], "agreement": {"margin": 0.03, "all methods": {"on_each_member's_sign": {"agree": 2, "disagree": 0}, "on_each_pair's_order": {"disagree": 0}}, "DD-r²SCAN against HSE06": {"on_each_member's_sign": {"agree": 2, "disagree": 0}, "on_each_pair's_order": {"disagree": 0}, "mean_difference": 0.57, "mean_absolute_difference_as_percent_of_the_mean_size": 12.5, "mean_absolute_difference_in_changes_between_members_as_percent_of_their_mean_size": 33.3}, "HISS against HSE06": {"on_each_member's_sign": {"agree": 2, "disagree": 0}, "on_each_pair's_order": {"disagree": 0}, "mean_difference": 0.595, "mean_absolute_difference_as_percent_of_the_mean_size": 13.1, "mean_absolute_difference_in_changes_between_members_as_percent_of_their_mean_size": 3.3}, "r²SCAN against HSE06": {"on_each_member's_sign": {"agree": 2, "disagree": 0}, "on_each_pair's_order": {"disagree": 0}, "mean_difference": -0.565, "mean_absolute_difference_as_percent_of_the_mean_size": 12.4, "mean_absolute_difference_in_changes_between_members_as_percent_of_their_mean_size": 23.3}}}, {"quantity": "the mean of the two charges' relaxation energies, in eV", "methods_and_checks": ["DFT, in supercells of 120 to 224 sites, with the screened hybrid HSE06, r²SCAN with 1/ε∞ of exact exchange (DD-r²SCAN), the middle-range hybrid HISS and plain r²SCAN. Each has its own band edges and its own curves, along the line between the two charges' minima. A small v is a vacancy. These missed their lab check: 20 in HSE06, mostly in GaN, were too large by 0.17 eV on average (53% of their mean), as an offset and not a factor, though changes within a host were good to 28%."], "members": [{"member": "(+1/0)", "note": "0 is never the stable charge. HSE06's, DD-r²SCAN's and r²SCAN's rest on an extended curve.", "HSE06": 1.34, "DD-r²SCAN": 1.5, "HISS": 1.51, "r²SCAN": 1.35}, {"member": "(0/-1)", "note": "0 is never the stable charge.", "HSE06": 1.24, "DD-r²SCAN": 1.29, "HISS": 1.34, "r²SCAN": 1.21}], "agreement": {"margin": 0.03, "all methods": {"on_each_member's_sign": {"agree": 2, "disagree": 0}, "on_each_pair's_order": {"disagree": 0}}, "DD-r²SCAN against HSE06": {"on_each_member's_sign": {"agree": 2, "disagree": 0}, "on_each_pair's_order": {"disagree": 0}, "mean_difference": 0.105, "mean_absolute_difference_as_percent_of_the_mean_size": 8.1, "mean_absolute_difference_in_changes_between_members_as_percent_of_their_mean_size": 110.0}, "HISS against HSE06": {"on_each_member's_sign": {"agree": 2, "disagree": 0}, "on_each_pair's_order": {"disagree": 0}, "mean_difference": 0.135, "mean_absolute_difference_as_percent_of_the_mean_size": 10.5, "mean_absolute_difference_in_changes_between_members_as_percent_of_their_mean_size": 70.0}, "r²SCAN against HSE06": {"on_each_member's_sign": {"agree": 2, "disagree": 0}, "on_each_pair's_order": {"disagree": 0}, "mean_difference": -0.01, "mean_absolute_difference_as_percent_of_the_mean_size": 1.6, "mean_absolute_difference_in_changes_between_members_as_percent_of_their_mean_size": 40.0}}}, {"quantity": "the classical barrier to capturing an electron, in eV, where the level is in the gap and the curves give one under 2.5", "methods_and_checks": ["DFT, in supercells of 120 to 224 sites, with the screened hybrid HSE06, r²SCAN with 1/ε∞ of exact exchange (DD-r²SCAN), the middle-range hybrid HISS and plain r²SCAN. Each has its own band edges and its own curves, along the line between the two charges' minima. A small v is a vacancy. These missed their lab check: half of 16 in HSE06 were 0.12 to 2.3 eV where the measured activation energy is under 0.09, so a high one doesn't show that the real capture is slow."], "members": [{"member": "(+1/0)", "note": "0 is never the stable charge. HSE06's, DD-r²SCAN's and r²SCAN's rest on an extended curve.", "HSE06": 0.02, "DD-r²SCAN": 0.0, "HISS": 0.0, "r²SCAN": 0.04}, {"member": "(0/-1)", "note": "0 is never the stable charge.", "HSE06": 0.0, "DD-r²SCAN": 0.04, "HISS": 0.03, "r²SCAN": 0.0}], "agreement": {"margin": 0.03, "all methods": {"on_each_member's_sign": {"agree": 0, "disagree": 0, "too_close_to_tell": 2}, "on_each_pair's_order": {"agree": 0}}, "DD-r²SCAN against HSE06": {"on_each_member's_sign": {"agree": 0, "disagree": 0, "too_close_to_tell": 2}, "on_each_pair's_order": {"agree": 0, "disagree": 0}, "mean_difference": 0.01, "mean_absolute_difference_as_percent_of_the_mean_size": null, "mean_absolute_difference_in_changes_between_members_as_percent_of_their_mean_size": null}, "HISS against HSE06": {"on_each_member's_sign": {"agree": 0, "disagree": 0, "too_close_to_tell": 2}, "on_each_pair's_order": {"agree": 0, "disagree": 0}, "mean_difference": 0.005, "mean_absolute_difference_as_percent_of_the_mean_size": null, "mean_absolute_difference_in_changes_between_members_as_percent_of_their_mean_size": null}, "r²SCAN against HSE06": {"on_each_member's_sign": {"agree": 0, "disagree": 0, "too_close_to_tell": 2}, "on_each_pair's_order": {"agree": 0, "disagree": 0}, "mean_difference": 0.01, "mean_absolute_difference_as_percent_of_the_mean_size": null, "mean_absolute_difference_in_changes_between_members_as_percent_of_their_mean_size": null}}}, {"quantity": "the classical barrier to capturing a hole, in eV, where the level is in the gap and the curves give one under 2.5", "methods_and_checks": ["DFT, in supercells of 120 to 224 sites, with the screened hybrid HSE06, r²SCAN with 1/ε∞ of exact exchange (DD-r²SCAN), the middle-range hybrid HISS and plain r²SCAN. Each has its own band edges and its own curves, along the line between the two charges' minima. A small v is a vacancy. These missed their lab check: half of 16 in HSE06 were 0.12 to 2.3 eV where the measured activation energy is under 0.09, so a high one doesn't show that the real capture is slow."], "members": [{"member": "(+1/0)", "note": "0 is never the stable charge."}, {"member": "(0/-1)", "note": "0 is never the stable charge."}]}]}